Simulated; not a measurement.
{"formula": "InSbS4", "space_group": "Imma", "property": "elastic stiffness", "method": {"name": "r²SCAN, from the stresses under strains of about 1% with the atoms relaxed, at 0 K", "program": "dft", "known_error": "In our tests of r²SCAN on semiconductors and insulators without moments, the bulk modulus was typically 6% from the measured one (167 crystals), and the shear modulus 4%, mostly too high (57). The strained cells have tetrahedra with Blöchl's correction."}, "notes": ["The constants are the independent ones, in Voigt's notation, with x along a and y in the plane of a and b.", "The first three moduli are a polycrystal's, as Hill's means of Reuss's and Voigt's bounds, and they give the sound speeds and the Debye temperature. The hydrostatic bulk modulus is a single crystal's, in the limit of zero pressure. The minimum conductivity is Cahill's estimate of what vibrations alone would carry in the same solid fully disordered, at high temperature, and isn't the crystal's.", "An elastically stable crystal can still have unstable vibrations.", "The values leave out spin–orbit coupling."], "caution": "The crystal's structure or ground state is in some doubt; see the notes after the results.", "structure": {"cell": {"a": 7.284, "b": 7.559, "c": 10.475}, "sites": [["In", "4a", 0, 0, 0], ["Sb", "4c", 0.25, 0.25, 0.25], ["S", "8h", 0, 0.0116, 0.2543], ["S", "8i", 0.249, 0.25, 0.0126]], "relaxed_in": "r²SCAN", "starting_structure": "a calculated one from the Alexandria database"}, "values": {"bulk_modulus_GPa": 41.2, "shear_modulus_GPa": 25.2, "young_modulus_GPa": 62.8, "poisson_ratio": 0.25, "elastically_stable": true, "elastic_constants_GPa": {"C11": 99.0, "C12": 13.5, "C13": 28.4, "C22": 68.6, "C23": 29.6, "C33": 63.0, "C44": 32.7, "C55": 32.5, "C66": 16.0}, "density_g_per_cm3": 4.2, "hydrostatic_bulk_modulus_GPa": 40.8, "bulk_modulus_bounds_GPa": [40.8, 41.5], "shear_modulus_bounds_GPa": [23.6, 26.8], "universal_anisotropy_index": 0.71, "bulk_over_shear_modulus": 1.63, "young_moduli_along_x_y_z_GPa": [86.2, 54.7, 44.9], "linear_compressibilities_along_x_y_z_per_TPa": [6.35, 9.68, 8.46], "longitudinal_sound_speed_km_per_s": 4.22, "transverse_sound_speed_km_per_s": 2.45, "mean_sound_speed_km_per_s": 2.72, "debye_temperature_K": 280, "minimum_lattice_thermal_conductivity_W_per_m_K": 0.61}, "ground_state": {"method": "r²SCAN", "program": "dft", "energy_above_hull_meV_per_atom": 73, "magnetic_order": "none"}, "notes_on_the_results": {"notes": ["The remaining notes are on the crystal's structure and ground state.", "In r²SCAN, a gap as narrow as this crystal's is often half the real one, or less."]}, "run_times": {"this_property": ["r²SCAN relaxation in a fixed cell for the elastic constants, 6 runs (12 atoms, 10×10×10 k-mesh): from 31 s (4 steps) to 39 s (5 steps) on 16 vCPUs (AMD EPYC), summing to 3.5 min."]}}